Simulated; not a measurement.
{"formula": "Ba2Au4Ga3Sb", "space_group": "P-4m2", "property": "Bader charges", "method": {"name": "r²SCAN, with Bader's analysis of the density", "program": "our DFT code", "known_error": "In our tests on over 100 crystals, our DFT code's and VASP's mean charges of an element differed by 0.01 e in the median, and by about 0.3 e at most, in perchlorates, where our DFT code's match a calculation with all the electrons."}, "notes": ["Sites are numbered by element in the order of the structure's list, and are given only where an element's atoms differ by 0.05 e or more.", "A Bader charge is not an oxidation state: in a salt it's usually smaller, and in an alloy it also counts how the atoms share the space.", "Our own script averages the atoms' charges, and gives any maximum of the density on a bond between two like atoms of a non-metal or metalloid to those atoms.", "Electrons between the atoms, as in an electride, count as an atom's unless the density has a maximum there.", "The values leave out spin–orbit coupling."], "values": {"mean_charges_e": {"Ba": 1.33, "Au": -0.91, "Ga": 0.34, "Sb": -0.03}, "charges_of_unlike_sites_e": {"Au1": -0.85, "Au2": -0.84, "Au3": -0.98, "Ga1": 0.2, "Ga2": 0.41}, "mean_basin_volumes_Å3": {"Ba": 25.8, "Au": 27.1, "Ga": 17.7, "Sb": 26.2}}, "structure": {"cell": {"a": 4.774, "c": 10.483}, "sites": [["Ba", "2g", 0, 0.5, 0.2453], ["Au", "1a", 0, 0, 0], ["Au", "1b", 0.5, 0.5, 0], ["Au", "2g", 0, 0.5, 0.6428], ["Ga", "1c", 0.5, 0.5, 0.5], ["Ga", "2g", 0, 0.5, 0.8901], ["Sb", "1d", 0, 0, 0.5]], "relaxed_in": "r²SCAN", "starting_structure": "a calculated one from the Alexandria database"}, "ground_state": {"method": "r²SCAN", "program": "our DFT code", "energy_above_hull_meV_per_atom": 63, "magnetic_order": "none"}, "run_times": {"this_property": ["Our DFT code, r²SCAN single point with Bader charges (10 atoms, 384 k-points): 43 s on 4 vCPUs (AMD EPYC)."]}}